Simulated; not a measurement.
{"formula": "Fe3GeTe2", "space_group": "P6_3/mmc", "property": "relaxed structure and formation energy", "method": {"name": "r²SCAN+rVV10", "program": "dft", "known_error": "On layered crystals in our tests, it missed measured formation enthalpies by 0.08 eV per atom and volumes by 1.9% on average. Its competing phases and elements may have used any of our builds. Put on one zero, their energies agreed within 0.13 meV per atom in nine of ten, but about one magnetic run in fifty ended in another state."}, "notes": ["The values with spin–orbit coupling rest on a further run, with no atom moved and the spins started along c. All the others leave it out.", "The hull is built from a list of measured and predicted phases of these elements, in the same method. Most of those were relaxed by a learned potential and then loosely by DFT, which in a few left the potential's cell as it was.", "In our tests the cohesive energies of 22 transition metals missed by 0.4 eV per atom on average, and a compound carries its elements' errors in proportion.", "The states at the Fermi level are averaged over about 0.1 eV.", "A label such as Fe1 counts that element's sites, in the structure's order.", "Our list of phases has no other structure of this formula, so none was compared.", "r²SCAN+rVV10 can give a metal moments that are too large, or that the real one lacks, and can choose the wrong order."], "values": {"formation_energy_eV_per_atom": -0.077, "energy_above_hull_meV_per_atom": 18, "cohesive_energy_eV_per_atom": 4.05, "band_gap_eV": 0.0, "states_at_fermi_level_per_eV_per_atom": 0.38, "unenhanced_sommerfeld_coefficient_mJ_per_K2_per_mol_of_atoms": 0.89, "density_g_per_cm3": 7.05, "volume_Å3_per_atom": 19.44, "magnetic_order": "ferromagnetic", "kind_of_order_is_decided_in_this_method": true, "net_moment_μB_per_formula_unit": 6.95, "formation_energy_with_spin_orbit_eV_per_atom": -0.075, "band_gap_with_spin_orbit_eV": 0.0, "states_at_fermi_level_with_spin_orbit_per_eV_per_atom": 0.4, "dimensions_of_bonding": 2, "is_polar": false, "nearest_neighbours_Å": {"Fe–Ge": 2.33, "Fe–Fe": 2.42, "Fe–Te": 2.61}, "neighbours": {"Fe1": "3 Ge at 2.33 Å, 2 Te at 2.61 Å and 6 Fe at 2.63 Å", "Fe2": "4 Fe (1 at 2.42 and 3 at 2.63 Å), 3 Ge at 2.63 Å and 3 Te at 2.71 Å", "Ge": "9 Fe (3 at 2.33 and 6 at 2.63 Å)", "Te": "4 Fe (1 at 2.61 and 3 at 2.71 Å)"}, "lowest_mixture_of_other_formulas": [{"formula": "Fe3Ge", "space_group": "Pm-3m", "share_of_atoms": 0.476, "formation_energy_eV_per_atom": -0.092, "structure_is_from": "the Materials Project"}, {"formula": "FeTe2", "space_group": "Pnnm", "share_of_atoms": 0.429, "formation_energy_eV_per_atom": -0.103, "structure_is_from": "the Materials Project"}, {"formula": "GeTe", "space_group": "R-3m", "share_of_atoms": 0.095, "formation_energy_eV_per_atom": -0.069, "structure_is_from": "Alexandria"}], "energy_above_that_mixture_meV_per_atom": 18}, "measured": ["Measured: density 7.3 g/cm³ (hexagonal, calculated from X-ray cell).", "Measured: saturation moment per atom 0.7391 μB (2 K, vibrating-sample magnetometry)."], "structure": {"cell": {"a": 4.033, "c": 16.561}, "sites": [["Fe", "2c", "1/3", "2/3", 0.25], ["Fe", "4e", 0, 0, 0.1768], ["Ge", "2d", "1/3", "2/3", 0.75], ["Te", "4f", "1/3", "2/3", 0.0925]], "relaxed_in": "r²SCAN+rVV10", "before_relaxation": {"source": "a calculated one from the Materials Cloud three-dimensional crystals database, as copied in the data set Massive Atomic Diversity", "space_group": "P6_3/mmc", "cell": {"a": 3.983, "c": 16.238}, "sites": [["Fe", "2c", "1/3", "2/3", 0.25], ["Fe", "4e", 0, 0, 0.175], ["Ge", "2d", "1/3", "2/3", 0.75], ["Te", "4f", "1/3", "2/3", 0.0915]]}}, "notes_on_the_results": {"notes": ["DFT reaches this structure both by itself and after a learned potential has taken the relaxation's first steps. No distortion of lower symmetry was looked for, except any that an order of spins or orbitals brings, so the crystal may be unstable against one.", "Through its 2 Te, Fe1 shares corners with 6 Fe (Fe–Te–Fe 59°). Through its 3 Te, Fe2 shares corners with 9 Fe (Fe–Te–Fe 59 to 96°). That count leaves out Ge.", "The strongest bonds, judged by their lengths, form layers, and the shortest contact between those is Te–Te at 3.85 Å.", "The formation energy is relative to ferromagnetic bcc Fe, diamond Ge and trigonal Te."]}, "run_times": {"relaxation_and_ground_state": ["r²SCAN+rVV10 single point, 18 runs: from 16 s (12 atoms, 300 k-points, spin-polarised, light settings) to 2.5 min (24 atoms, 150 k-points, spin-polarised, light settings) on 4 vCPUs, summing to 14 min.", "r²SCAN+rVV10 single point (24 atoms, 200 k-points, spin-polarised, light settings): 30 s on 16 vCPUs (AMD EPYC).", "r²SCAN+rVV10 single point (24 atoms, 150 k-points, spin-polarised, light settings): 3 s on one H100 GPU.", "r²SCAN+rVV10 relaxation, 5 runs (12 atoms, spin-polarised): from 16 s (98 k-points, 5 steps) to 2.0 min (432 k-points, 4 steps) on 4 vCPUs, summing to 5.7 min.", "r²SCAN+rVV10 relaxation, 5 runs (spin-polarised): from 5 s (12 atoms, 432 k-points, 4 steps) to 11 s (48 atoms, 60 k-points, 9 steps) on one H100 GPU, summing to 38 s.", "r²SCAN+rVV10 relaxation (48 atoms, 108 k-points, spin-polarised, 3 steps): 91 s on 16 vCPUs (AMD EPYC).", "r²SCAN+rVV10 single point, with its SCF unconverged, 2 runs (12 atoms, 300 k-points, spin-polarised, light settings): 3.6 to 9.6 min each on 4 vCPUs (Intel Xeon).", "r²SCAN+rVV10 single point, with its SCF unconverged (48 atoms, 108 k-points, spin-polarised, light settings): 8.4 min on 16 vCPUs (AMD EPYC).", "r²SCAN+rVV10 single point (12 atoms, 300 k-points, spin-polarised, light settings): 61 s on 16 vCPUs (AMD EPYC).", "r²SCAN+rVV10 single point, 2 runs (12 atoms, 300 k-points, spin-polarised, light settings): 60 to 85 s each on 4 vCPUs.", "r²SCAN+rVV10 single point (12 atoms, 300 k-points, spin-polarised, light settings): 15 s on one H100 GPU.", "r²SCAN+rVV10 single point (48 atoms, 108 k-points, spin-polarised, light settings): 16 min on 32 vCPUs (AMD EPYC).", "r²SCAN+rVV10 single point with band energies (12 atoms, 432 k-points, bands at 96 k-points, spin-polarised): 4 s on one H100 GPU.", "r²SCAN+rVV10 single point with density of states (12 atoms, 98 k-points, 784-point k-mesh for the density of states, spin-polarised): 35 s on 4 vCPUs (Intel Xeon 6975P-C).", "r²SCAN+rVV10+SOC single point with density of states (12 atoms, 98 k-points, 784-point k-mesh for the density of states): 15 s on one H100 GPU.", "Together these used 14 vCPU-hours and 75 s of an H100."]}}